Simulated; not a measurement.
{"formula": "Ra2ScNbO6", "space_group": "Fm-3m", "property": "electric field gradients and quadrupole couplings", "method": {"name": "r²SCAN", "program": "dft", "known_error": "In our tests on 74 crystals, 83 quadrupole couplings of various elements lay typically 10% from the measured ones, and within 25% four times in five, though small ones can be far off."}, "notes": ["The gradients are for atoms at rest. Vzz is the tensor's principal value of largest size. A coupling is the size of eQVzz/h, for the isotope's tabulated quadrupole moment Q (Stone, IAEA, INDC(NDS)-0833, 2021).", "The values leave out spin–orbit coupling.", "The remaining notes are on the crystal's structure and ground state.", "Nearly all the compounds of Ra from which the hull is built are copies of like elements' compounds, so a missing competing phase is likelier than usual.", "In a wide-gap oxide of Ti, V, Nb, Ta, Mo or W, the gap in r²SCAN is typically 0 to 15% below the measured edge of absorption, by our tests."], "values": {"sites": {"Ra": {"Vzz_1e21_V_per_m2": 0.0}, "Sc": {"Vzz_1e21_V_per_m2": 0.0}, "Nb": {"Vzz_1e21_V_per_m2": 0.0}, "O": {"Vzz_1e21_V_per_m2": 1.06, "asymmetry": 0.0, "Vzz_axis": "along ⟨100⟩ (along its bonds to Nb and Sc)", "isotope": "17O", "quadrupole_coupling_size_MHz": 0.654, "highest_NQR_line_MHz": 0.196}}}, "structure": {"cell": {"a": 8.335}, "sites": [["Ra", "8c", 0.25, 0.25, 0.25], ["Sc", "4a", 0, 0, 0], ["Nb", "4b", 0.5, 0.5, 0.5], ["O", "24e", 0.2582, 0, 0]], "relaxed_in": "r²SCAN", "starting_structure": "a guess, made by putting other elements into another crystal's structure, with its cell estimated from like compounds, by learned potentials and a fit to DFT's volumes"}, "ground_state": {"method": "r²SCAN", "program": "dft", "energy_above_hull_meV_per_atom": 0, "magnetic_order": "none"}, "notes_on_the_results": {"notes": ["Among the atoms of O, Vzz lies along 3 different directions.", "By Löwdin's projections, O's p orbital along the axis of Vzz holds 1.64 electrons, and the two across it 1.67 each on average. These counts move charge from anions to cations, so they compare only between sites with like neighbours, and to about 0.03 electron. In our tests an imbalance of under 0.2 electron followed the gradient poorly."]}, "run_times": {"this_property": ["r²SCAN single point with electric field gradients (10 atoms, 7×7×7 k-mesh): 13 s on 4 vCPUs (Intel Xeon).", "r²SCAN single point (10 atoms, 7×7×7 k-mesh): 15 s on 4 vCPUs (Intel Xeon).", "Together these used 1.9 vCPU-minutes."]}}